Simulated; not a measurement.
{"formula": "Zn3Al24O40", "space_group": "Cm", "property": "magnetic moments under pressure", "method": {"name": "r²SCAN, from cells of slightly less and more volume with the shape and atoms relaxed, at 0 K", "program": "dft", "known_error": "In our tests of r²SCAN on three strongly magnetic metals, the net moment's fall with pressure was within 12% of the measured one in two of them, but three times too small in YFe₂, and in 29 crystals whose d ln m/d ln V was 1 or more, another meta-GGA found no magnetic order in half, and typically differed by a factor of two in the rest."}, "notes": ["The remaining notes are on the crystal's structure and ground state.", "r²SCAN can give a metal moments that are too large, or that the real one lacks, and can choose the wrong order."], "caution": "The crystal's structure or ground state is in some doubt; see the notes after the results.", "values": {"log_moment_slope_with_log_volume": null, "hydrostatic_bulk_modulus_GPa": 202}, "structure": {"cell": {"a": 9.741, "b": 5.664, "c": 23.031, "beta": 98.09}, "sites": [["Zn", "2a", 0.0005, 0, -0.0002], ["Zn", "2a", 0.1987, 0, 0.6039], ["Zn", "2a", 0.4011, 0, 0.1989], ["Al", "2a", 0.05, 0, 0.1443], ["Al", "2a", 0.1179, 0, 0.8685], ["Al", "2a", 0.1368, 0, 0.3785], ["Al", "2a", 0.2482, 0, 0.7448], ["Al", "2a", 0.3258, 0, 0.9746], ["Al", "2a", 0.4552, 0, 0.3487], ["Al", "2a", 0.5205, 0, 0.5755], ["Al", "2a", 0.5282, 0, 0.0763], ["Al", "2a", 0.6003, 0, 0.8017], ["Al", "2a", 0.65, 0, 0.9468], ["Al", "2a", 0.7276, 0, 0.6787], ["Al", "2a", 0.7944, 0, 0.4018], ["Al", "2a", 0.8548, 0, 0.5507], ["Al", "2a", 0.9242, 0, 0.2728], ["Al", "4b", 0.069, 0.2583, 0.4725], ["Al", "4b", 0.1771, 0.2539, 0.2721], ["Al", "4b", 0.2764, 0.2517, 0.0762], ["Al", "4b", 0.3755, 0.2579, 0.8686], ["Al", "4b", 0.4751, 0.253, 0.6787], ["O", "2a", 0.0709, 0, 0.7177], ["O", "2a", 0.0791, 0, 0.2277], ["O", "2a", 0.1539, 0, 0.5173], ["O", "2a", 0.196, 0, 0.0258], ["O", "2a", 0.2667, 0, 0.3239], ["O", "2a", 0.2758, 0, 0.8266], ["O", "2a", 0.3735, 0, 0.1168], ["O", "2a", 0.3947, 0, 0.6284], ["O", "2a", 0.4626, 0, 0.922], ["O", "2a", 0.4837, 0, 0.4255], ["O", "2a", 0.5733, 0, 0.7235], ["O", "2a", 0.5897, 0, 0.2335], ["O", "2a", 0.6671, 0, 0.5226], ["O", "2a", 0.677, 0, 0.0264], ["O", "2a", 0.7761, 0, 0.3229], ["O", "2a", 0.7761, 0, 0.8299], ["O", "2a", 0.8722, 0, 0.1163], ["O", "2a", 0.8756, 0, 0.6296], ["O", "2a", 0.9714, 0, 0.9133], ["O", "2a", 0.9808, 0, 0.4245], ["O", "4b", 0.0271, 0.2507, 0.8298], ["O", "4b", 0.033, 0.2291, 0.3227], ["O", "4b", 0.1158, 0.2837, 0.629], ["O", "4b", 0.1243, 0.2524, 0.1165], ["O", "4b", 0.2082, 0.2476, 0.4232], ["O", "4b", 0.2308, 0.2314, 0.9221], ["O", "4b", 0.323, 0.2522, 0.718], ["O", "4b", 0.3255, 0.2651, 0.2337], ["O", "4b", 0.4168, 0.2198, 0.0256], ["O", "4b", 0.4436, 0.2504, 0.5271]], "relaxed_in": "r²SCAN", "starting_structure": "a calculated one from the Materials Project"}, "ground_state": {"method": "r²SCAN", "program": "dft", "energy_above_hull_meV_per_atom": 78, "magnetic_order": "ferromagnetic", "kind_of_order_is_decided_in_this_method": false}, "notes_on_the_results": {"notes": ["With 2% less and more volume (steps of 0.02 in ln V), and the shape and atoms relaxed, in the same magnetic order, the pressure changes by +4.21 and −3.88 GPa, which is a bulk modulus of 202 GPa. Each 1% of volume changes a by 0.32%, b by 0.31% and c by 0.37%, and the angles too.", "The moments are too weak for a slope, at 0.034 μB per atom. From the squeezed cell to the stretched one, the integral of the spin density's size is 0.033, 0.034 and 0.034 μB per atom.", "The remaining notes are on the crystal's structure and ground state.", "The magnetic order is undecided, since the lowest states are too close to rank with confidence.", "The ground state's Fermi level lies about 0.8 eV below a gap of about 4.3 eV, with 2 holes between them for every 67 atoms. The crystal's carriers and moments are those of holes in its anions' p bands. A functional without exact exchange spreads such holes too far, and so can a hybrid on the same symmetric structure. A real crystal would probably trap them, on single anions or in bonds between two, and not be a magnetic metal."]}, "run_times": {"this_property": ["r²SCAN relaxation in a fixed cell, 7 runs (67 atoms, 150 k-points, spin-polarised): from 3.7 min (2 steps) to 13 min (7 steps) on 16 vCPUs (AMD EPYC), summing to 49 min."]}}